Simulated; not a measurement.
{"formula": "Ag2SbAsS4", "space_group": "Imma", "property": "electric field gradients and quadrupole couplings", "method": {"name": "r²SCAN", "program": "dft", "known_error": "In our tests on 74 crystals, 83 quadrupole couplings of various elements lay typically 10% from the measured ones, and within 25% four times in five, though small ones can be far off."}, "notes": ["The gradients are for atoms at rest. Vzz is the tensor's principal value of largest size. A coupling is the size of eQVzz/h, for the isotope's tabulated quadrupole moment Q (Stone, IAEA, INDC(NDS)-0833, 2021). A site's number counts its element's sites in the structure's order.", "Spin–orbit coupling is left out, which can move the gradients at and beside Sb. In our tests it moved some heavy elements' by next to nothing, and Bi's in Bi₂Se₃ by over half.", "The remaining notes are on the crystal's structure and ground state.", "r²SCAN puts Cu's and Ag's filled d levels too high, so such a compound's gap is typically 0.6 to 1.1 eV too narrow, and can close."], "caution": "Some of these results are doubtful; see the notes after them.", "structure": {"cell": {"a": 7.609, "b": 7.797, "c": 10.854}, "sites": [["Ag", "4a", 0, 0, 0], ["Ag", "4c", 0.25, 0.25, 0.25], ["Sb", "4b", 0, 0, 0.5], ["As", "4d", 0.25, 0.25, 0.75], ["S", "8h", 0, 0.0155, 0.7517], ["S", "8i", 0.2476, 0.25, 0.9935]], "relaxed_in": "r²SCAN", "starting_structure": "a calculated one from the Alexandria database"}, "values": {"sites": {"Ag1": {"Vzz_1e21_V_per_m2": -0.93, "asymmetry": 0.12}, "Ag2": {"Vzz_1e21_V_per_m2": 0.84, "asymmetry": 0.06}, "Sb": {"Vzz_1e21_V_per_m2": -1.02, "asymmetry": 0.21, "isotope": "121Sb", "quadrupole_coupling_size_MHz": 13.4, "highest_NQR_line_MHz": 3.98}, "As": {"Vzz_1e21_V_per_m2": -0.31, "asymmetry": 0.89, "Vzz_axis": "along b", "isotope": "75As", "quadrupole_coupling_size_MHz": 2.36, "highest_NQR_line_MHz": 1.32}, "S1": {"Vzz_1e21_V_per_m2": -1.92, "asymmetry": 0.29, "isotope": "33S", "quadrupole_coupling_size_MHz": 3.23, "highest_NQR_line_MHz": 1.64}, "S2": {"Vzz_1e21_V_per_m2": 2.15, "asymmetry": 0.26, "isotope": "33S", "quadrupole_coupling_size_MHz": 3.61, "highest_NQR_line_MHz": 1.82}}}, "ground_state": {"method": "r²SCAN", "program": "dft", "energy_above_hull_meV_per_atom": 104, "magnetic_order": "none"}, "notes_on_the_results": {"notes": ["At As, a coarser mesh of k-points changes the gradient by 17%.", "By Löwdin's projections, As's p orbital along the axis of Vzz holds 0.85 electrons, and the two across it 0.85 each on average. These counts move charge from anions to cations, so they compare only between sites with like neighbours, and to about 0.03 electron. In our tests an imbalance of under 0.2 electron followed the gradient poorly.", "At Ag1, Ag2, Sb, S1 and S2, a coarser mesh of k-points may change the gradient by up to a quarter, or by 0.04 × 10²¹ V/m² where it is small.", "Where the asymmetry is near 1, Vzz's sign and axis say little."]}, "run_times": {"this_property": ["r²SCAN single point with electric field gradients, 2 runs (16 atoms): 12 s (300 k-points) and 20 s (576 k-points) on 16 vCPUs (AMD EPYC).", "r²SCAN single point (16 atoms, 300 k-points): 15 s on 16 vCPUs (AMD EPYC).", "Together these used 13 vCPU-minutes."]}}